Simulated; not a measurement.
{"formula": "BaAcSbTe", "space_group": "R3m", "property": "orbital make-up of the electronic states", "method": {"name": "r²SCAN+rVV10, with Löwdin's projections of the states", "program": "our DFT code", "known_error": "In our tests on 61 crystals, our DFT code and VASP agreed within 0.05 eV on a centre and 1 point on a share nine times in ten, but another choice of orbitals often changes a share by 10 to 60% of itself, and typically moves a centre by 0.1 eV, or by 0.3 for an early metal's d and 0.7 for a metal's p."}, "notes": ["Our DFT code projects the states on free atoms' orbitals, made orthogonal by Löwdin's method, and our own script averages over energy, so counts and shares are approximate.", "A shell's centre is the mean energy of the middle 80% of its filled states, over all its element's atoms, and its marks are the means around their 10% and 90% points. Its count includes its share of the bonds, so a formally empty shell has one too.", "Energies are from the valence-band top, and states are counted down to −12 eV, or −17 for Ba 5p, Ac 6d, Sb 5s, Sb 5p, Te 5s and Te 5p. A shell may have gaps between its marks, so its centre is a mean and needn't be a level. Weight in a distant band can pull a mark far out, and the centre too.", "The shares of the highest filled and the lowest empty state are means over any states that are degenerate with them. Those within 0.3 eV can differ, since a flatter band nearby can outweigh that state.", "The rest of the states lies in shells that aren't named, such as most elements' outer s, or in no orbital, as between the atoms. Most metals' empty p shells aren't projected on, so their neighbours' counts and shares take in part of that weight.", "The empty d shell of Ba is projected on for the shares, and not for the counts.", "The d shells of Ba and Ac are wide enough to take in part of the neighbours' states, so their weight in the filled states can be too high.", "The f shell of Ac is empty in the free atom, so its count is mixed in from other states, and its weight in the filled states depends much on the projection.", "These states are calculated without spin–orbit coupling, which would split Ba 5p, Sb 5p and Te 5p.", "The remaining notes are on the crystal's structure and ground state.", "Without spin–orbit coupling, a narrow gap in r²SCAN+rVV10 of a compound of Sb, Te, Hg or Tl can be too wide as well as too narrow.", "With spin–orbit coupling a gap in r²SCAN+rVV10 is usually too narrow, so it needn't be nearer the real one than the gap without."], "structure": {"cell": {"a": 4.861, "c": 24.104}, "sites": [["Ba", "3a", 0, 0, 0], ["Ac", "3a", 0, 0, 0.4931], ["Sb", "3a", 0, 0, 0.7527], ["Te", "3a", 0, 0, 0.2429]], "relaxed_in": "r²SCAN+rVV10", "starting_structure": "a calculated one from the Alexandria database"}, "values": {"filled_shells": {"Ba 5p": {"electrons_per_atom": 6.0, "centre_eV": -13.12, "lower_mark_eV": -13.3, "upper_mark_eV": -12.8}, "Ac 6d": {"electrons_per_atom": 1.9, "centre_eV": null, "lower_mark_eV": null, "upper_mark_eV": -0.5}, "Ac 5f": {"electrons_per_atom": 0.4, "centre_eV": -2.04, "lower_mark_eV": -8.6, "upper_mark_eV": -0.4}, "Sb 5s": {"electrons_per_atom": 1.6, "centre_eV": -7.66, "lower_mark_eV": -8.1, "upper_mark_eV": -7.4}, "Sb 5p": {"electrons_per_atom": 4.3, "centre_eV": -0.77, "lower_mark_eV": -2.1, "upper_mark_eV": -0.4}, "Te 5s": {"electrons_per_atom": 1.7, "centre_eV": -10.43, "lower_mark_eV": -11.1, "upper_mark_eV": -10.4}, "Te 5p": {"electrons_per_atom": 4.9, "centre_eV": -2.19, "lower_mark_eV": -2.8, "upper_mark_eV": -1.2}}, "shares_within_0.3_eV_of_the_valence_band_top_percent": {"Sb 5p": 58, "Ac 6d": 13, "Te 5p": 13, "Ba 5d": 7, "Ac 5f": 6, "the rest": 2}, "shares_within_0.3_eV_of_the_conduction_band_bottom_percent": {"Ac 6d": 48, "Ba 5d": 42, "Sb 5p": 4, "Ac 5f": 2, "Te 5p": 2, "the rest": 3}, "shares_of_the_highest_filled_state_percent": {"Sb 5p": 58, "Te 5p": 19, "Ac 6d": 9, "Ac 5f": 9, "Ba 5d": 2, "the rest": 2}, "shares_of_the_lowest_empty_state_percent": {"Ac 6d": 49, "Ba 5d": 46, "Sb 5p": 2, "the rest": 3}}, "ground_state": {"method": "r²SCAN+rVV10", "program": "our DFT code", "energy_above_hull_meV_per_atom": 59, "magnetic_order": "none"}, "notes_on_the_results": {"notes": ["Part of Ac 6d lies far down, among the s bands, which pull its lower mark down to −8.8 eV, and can pull its centre too, which comes out at −2.23 eV, so neither is given as a value.", "The highest energy at which Ba 5p holds most of the states is −12.97 eV, and the next band begins 2.35 eV above that."]}, "run_times": {"this_property": ["Our DFT code, r²SCAN+rVV10 single point with density of states, 2 runs (4 atoms, 7×7×7 k-mesh, 14×14×14 k-mesh for the density of states): 47 to 52 s each on 16 vCPUs (Intel Xeon).", "Of these, the runs added for the analysis of the shells (methods run: r²SCAN+rVV10) used 14 vCPU-minutes.", "Of these, the runs added for the analysis of the band edges (methods run: r²SCAN+rVV10) used 13 vCPU-minutes.", "A calculation may also rest on runs that weren't added for it."]}}